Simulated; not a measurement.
{"formula": "Sr5Cd2Sb5F", "space_group": "Cmcm", "property": "Bader charges", "method": {"name": "r²SCAN+rVV10, with Bader's analysis of the density", "program": "our DFT code", "known_error": "In our tests on over 100 crystals, our DFT code's and VASP's mean charges of an element differed by 0.01 e in the median, and by about 0.3 e at most, in perchlorates, where our DFT code's match a calculation with all the electrons."}, "notes": ["Sites are numbered by element in the order of the structure's list, and are given only where an element's atoms differ by 0.05 e or more.", "A Bader charge is not an oxidation state: in a salt it's usually smaller, and in an alloy it also counts how the atoms share the space.", "Our own script averages the atoms' charges, and gives any maximum of the density on a bond between two like atoms of a non-metal or metalloid to those atoms.", "Electrons between the atoms, as in an electride, count as an atom's unless the density has a maximum there.", "The values leave out spin–orbit coupling."], "caution": "The crystal's structure or ground state is in some doubt; see the notes after the results.", "values": {"mean_charges_e": {"Sr": 1.44, "Cd": 0.12, "Sb": -1.31, "F": -0.9}, "charges_of_unlike_sites_e": {"Sr1": 1.39, "Sr2": 1.39, "Sr3": 1.53, "Sr4": 1.44, "Sb1": -1.48, "Sb2": -1.41, "Sb3": -1.11}, "mean_basin_volumes_Å3": {"Sr": 20.2, "Cd": 24.8, "Sb": 44.3, "F": 16.8}}, "structure": {"cell": {"a": 4.753, "b": 22.161, "c": 14.777}, "sites": [["Sr", "4a", 0, 0, 0], ["Sr", "4c", 0, 0.0976, 0.25], ["Sr", "4c", 0, 0.8988, 0.25], ["Sr", "8f", 0, 0.2716, 0.12], ["Cd", "8f", 0, 0.3686, 0.586], ["Sb", "4c", 0, 0.7068, 0.25], ["Sb", "8f", 0, 0.1494, 0.5189], ["Sb", "8f", 0, 0.4954, 0.6546], ["F", "4c", 0, 0.3444, 0.25]], "relaxed_in": "r²SCAN+rVV10", "starting_structure": "a measured one from the Crystallography Open Database"}, "ground_state": {"method": "r²SCAN+rVV10", "program": "our DFT code", "energy_above_hull_meV_per_atom": 0, "magnetic_order": "none"}, "notes_on_the_results": {"notes": ["The remaining notes are on the crystal's structure and ground state.", "The ground state's bands, in r²SCAN+rVV10, touch or overlap only slightly, and that functional can close a real gap."]}, "run_times": {"this_property": ["Our DFT code, r²SCAN+rVV10 single point with Bader charges (26 atoms, 144 k-points): 57 s on 16 vCPUs (AMD EPYC)."]}}